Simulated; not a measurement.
{"formula": "La4Mg3Ni2", "space_group": "P2/m", "property": "plasma frequency and Fermi velocity", "method": {"name": "r²SCAN", "program": "The DFT code and BoltzTraP2 26.3.1", "known_error": "In our tests on 28 metals, its plasma frequencies missed the measured ones by 13% in the median and were mostly too high, most of all in the magnets Fe and FeSn, at 1.7 and 2.6 times the measured."}, "notes": ["BoltzTraP2 interpolated the bands from 1647 irreducible k-points. The sums over the Fermi surface are at 300 K, without spin–orbit coupling. The plasma frequency is Drude's, unscreened. All electrons are taken to have one mean free path λ, which isn't calculated. Correlations that make electrons heavier are left out."], "structure": {"cell": {"a": 7.934, "b": 3.788, "c": 8.626, "beta": 109.94}, "sites": [["La", "2m", 0.0948, 0, 0.7182], ["La", "2m", 0.3976, 0, 0.1775], ["Mg", "1b", 0, 0.5, 0], ["Mg", "2n", 0.2985, 0.5, 0.4913], ["Ni", "2n", 0.3389, 0.5, 0.901]], "relaxed_in": "r²SCAN", "starting_structure": "a calculated one, made by putting other elements into a structure from the Materials Project or the Crystallography Open Database and relaxing it with the learned potential PET-OMat"}, "values": {"plasma_frequency_eV": 2.72, "rms_fermi_velocity_1e5_m_per_s": 2.84, "resistivity_times_mean_free_path_1e-16_ohm_m2": 21.1, "lowest_plasma_frequency_eV": 2.54, "highest_plasma_frequency_eV": 2.9, "resistivity_times_mean_free_path_along_best_axis_1e-16_ohm_m2": 18.9, "resistivity_times_mean_free_path_along_worst_axis_1e-16_ohm_m2": 23.8}, "ground_state": {"method": "r²SCAN", "program": "dft", "energy_above_hull_meV_per_atom": 0, "magnetic_order": "none"}, "notes_on_the_results": {"notes": ["The plasma frequency is 2.90 eV along b, 2.72 at 13° from [10−1] and 2.54 at 18° from [101], with a root mean square of 2.72. On their own k-mesh, these sums have 0.95 states per eV and atom at the Fermi level.", "The resistivity times λ is 18.9 × 10⁻¹⁶ Ω m² along b, 21.1 at 3° from [10−1] and 23.8 at 8° from [101], with a harmonic mean of 21.1."]}, "run_times": {"this_property": ["r²SCAN single point with band energies, 7 runs (9 atoms, 192 k-points): from 17 s (bands at 91 k-points) to 56 s (bands at 1,647 k-points) on 16 vCPUs (AMD EPYC), summing to 3.3 min.", "BoltzTraP2, band interpolation and Boltzmann transport, 4 runs (9 atoms, 7 bands): from 4 s (91 irreducible k-points) to 13 s (1,647 irreducible k-points) on 4 vCPUs (AMD EPYC), summing to 26 s.", "Together these used 55 vCPU-minutes."]}}